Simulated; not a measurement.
{"formula": "La2MgGeO6", "space_group": "R-3", "property": "point defect", "of": {"defect": "Er on La's site"}, "method": {"name": "HSE06 supercell at one k-point, with the atoms held where r²SCAN left them after a search in PBEsol, and corrected for its size, with the 4f electrons of Er held in the core, as many as Er³⁺ has", "program": "VASP 6.6.1, with our DFT code for the band gap and the permittivities, and pydefect 0.10.1 for the correction", "known_error": "This sort of defect wasn't checked systematically, but donors' levels deeper than 0.1 eV were 0.3 eV from measured ones on average, and anion vacancies' 0.5 eV; any level at which the 4f shell of Er gains or loses an electron is missing, and so is any charge that needs one; it binds localised holes less deeply than our study in r²SCAN, by up to 2 eV in the widest gaps."}, "notes": ["Charges from +2 to −2 were calculated, in a supercell of 70 atoms whose images lie 9.5 Å apart. There, at one mean-value k-point, away from Γ, VASP relaxed 15 defect structures with PBEsol, and then, with r²SCAN, the best at each charge that the defect held. A relaxation stops, often at its first step in the second functional, once it is predicted to gain under 4 meV more in the first or 8 meV in the second, and that gain is counted. One that runs out of steps may have up to 50 meV left. The size correction (after Kumagai and Oba) uses a static permittivity of 22 to 33 by axis.", "An electron that might trap itself beside it wasn't sought. This Er has no valence electron left to give once the defect's charge is 0, so at +2 the further holes are on the host's atoms, some of which may have formed a new bond. Only the nearest neighbours are listed, so longer bonds may be left out.", "The remaining notes are on the crystal's structure and ground state.", "The gap in r²SCAN is typically 20 to 30% too narrow, by our tests."], "caution": "Some of these results are doubtful; see the notes after them.", "values": {"host_band_gap_eV": 6.0, "stable_charges": [2, 0], "transition_levels": [{"charges": "+2/0", "above_valence_band_eV": 0.69, "below_conduction_band_eV": 5.31}]}, "structure": {"cell": {"a": 5.521, "c": 13.334}, "sites": [["La", "6c", 0, 0, 0.2506], ["Mg", "3a", 0, 0, 0], ["Ge", "3b", 0, 0, 0.5], ["O", "18f", 0.0148, 0.4494, 0.2477]], "relaxed_in": "r²SCAN", "starting_structure": "a measured one from the Crystallography Open Database"}, "ground_state": {"method": "r²SCAN", "program": "our DFT code", "energy_above_hull_meV_per_atom": 0, "magnetic_order": "none"}, "notes_on_the_results": {"notes": ["VASP then ran HSE06 on three of the defect's structures and on the perfect cell, with the atoms held. Those are the states that were stable in r²SCAN or might become so, and the hybrid hasn't tested any other charge. The valence-band top is the perfect cell's highest level, moved by r²SCAN's step from its k-point to the true top, and the gap of 6.0 eV is HSE06's by our DFT code.", "As the Fermi level rises through the gap, the defect's charge goes from +2 to 0. (+2/0) lies 0.69 eV above the valence-band top and 5.31 eV below the conduction-band bottom. It takes more than one electron at once (negative U), and there the charge +1 lies 0.35 eV higher. No negative state was found to be stable in the gap.", "Counting from the valence-band top, the study from r²SCAN's energies, in the same gap, has (+2/+1) unsettled at 0.59 eV; (+1/0) at 0.67 eV. That study's energy at a charge of +1 isn't plain r²SCAN's, whose self-interaction tends to spread a carrier. The trapped hole's energy is taken from its orbital, as calculated in the same structure without that carrier.", "At a charge of 0, it has 6 O at 2.27 to 2.44 Å, where La had 9 O at 2.44 to 2.78 Å (of which 3 O are now 3.10 Å away), and lies 0.3 Å off the site. At a charge of +2, it has 9 O at 2.23 to 2.90 Å, where La had 9 O at 2.44 to 2.78 Å (of which 1 O is now 3.27 Å away), and lies 0.4 Å off the site, and one O atom has moved 1.1 Å off its site.", "At a charge of +2, HSE06 leaves a force of 1.2 eV/Å, net of any in the perfect cell, on an atom, so that state might gain up to some tenths of an eV by relaxing. With self-interaction taken out, the study in r²SCAN traps a hole 0.67 eV from the valence-band top, at a charge of +1. Methods can differ by half an eV or more on such a carrier, even on one structure.", "The 4f electrons of Er are held in the core, so any band edge, level or trapping that they would bring is left out. Much of the conduction-band bottom lies on La, whose 4f levels r²SCAN misplaces, so the defect's levels are less sure than usual.", "In the study in r²SCAN, but for the move of the valence-band top to HSE06's, the last hole at a charge of +2 is bound hardly more deeply, if at all, than one that traps itself in the perfect crystal, which gains 0.45 eV with its self-interaction avoided. So it may belong or pass to the host, and that charge may not be stable. HSE06 often makes so wide a gap too narrow, by a few tenths of an eV or, in the widest, by over 2 eV, so levels may lie further from one edge or both than is given, and one just inside the true gap may be missed.", "The remaining notes are on the crystal's structure and ground state.", "The crystal's relaxation began in space group R3 with 10 atoms in the primitive cell, and ended within 0.03 Å of the higher symmetry of space group R-3."]}, "run_times": {"this_property": ["Our DFT code, r²SCAN single point, 2 runs (10 atoms): 4 s (80 k-points) and 6 s (7×7×7 k-mesh) on 4 vCPUs (AMD EPYC).", "Our DFT code, HSE06 single point with band energies (10 atoms, 50 k-points, bands at 3 k-points): 28 s on 16 vCPUs (AMD EPYC).", "Our DFT code, r²SCAN single point with band energies (10 atoms, 162 k-points, bands at 4 k-points): 7 s on 4 vCPUs (AMD EPYC).", "Our DFT code, r²SCAN DFPT Γ-point phonons, permittivity and Born charges with their ground state (10 atoms, 80 k-points, further k-points of its own for the field's response): 17 s on 16 vCPUs (AMD EPYC).", "pydefect, finite-size charge corrections, 24 runs: 2 to 7 s each on 4 vCPUs (AMD EPYC), summing to 76 s.", "Its runs, timed or not, include those on the perfect crystal, and the semilocal search for the defect's structures."]}}